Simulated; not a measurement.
{"formula": "Y4PtGa12", "space_group": "Im-3m", "property": "phonon spectrum", "method": {"name": "harmonic phonons by finite displacements in r²SCAN", "program": "The DFT code for the forces and phonopy 4.13 for the interpolation, with our own scripts for the force constants and sums", "known_error": "In our tests on crystals that r²SCAN makes metals without moments, the entropy at 298 K was typically 2% from the measured one and at worst 13% too low (13 crystals), the highest optical frequency at Γ, without any longitudinal shift, typically 4% and at worst 14% (14), and the zone's boundary wasn't tested."}, "notes": ["The force constants are from frozen waves at 3 distinct wavevectors, on a superlattice that is at least 14 Å across.", "The electrons are smeared by 0.15 eV, which weakens any anomaly that comes from the Fermi surface.", "The sums over the modes are given whether or not the crystal survives to each temperature, and leave out anharmonicity, thermal expansion and the electrons' part.", "The k-points can move a metal's low modes far: in our tests a denser mesh raised one by half in one metal, and made a large imaginary one real in another.", "An instability that the Fermi surface causes between the calculated wavevectors could be missed, as could a weak one to a uniform strain.", "The Debye temperature is that of a Debye spectrum with the same mean frequency, and can lie far from the usual one, which rests on the sound waves.", "The dispersion's lines are in the reciprocal axes of the conventional cell, and run from Γ up to the wave that doubles the primitive cell. A point with * is interpolated, which is least sure for the lowest branches, and can make a real mode imaginary.", "The values leave out spin–orbit coupling."], "structure": {"cell": {"a": 8.573}, "sites": [["Y", "8c", 0.25, 0.25, 0.25], ["Pt", "2a", 0, 0, 0], ["Ga", "12d", 0.25, 0, 0.5], ["Ga", "12e", 0.2982, 0, 0]], "relaxed_in": "r²SCAN", "starting_structure": "a calculated one from the Materials Project"}, "values": {"has_imaginary_modes": false, "highest_frequency_cm-1": 216, "optical_frequencies_at_gamma_cm-1": [59, 59, 59, 106, 106, 107, 107, 107, 107, 108, 108, 108, 123, 123, 123, 124, 124, 124, 128, 128, 128, 132, 134, 134, 134, 155, 155, 155, 164, 164, 166, 166, 166, 188, 188, 188, 189, 189, 189, 191, 191, 197, 197, 197, 199, 214, 214, 214], "frequencies_at_zone_boundary_cm-1": {"N": [51, 60, 62, 63, 71, 73, 84, 86, 101, 102, 102, 104, 105, 108, 111, 113, 119, 120, 121, 126, 129, 129, 130, 132, 135, 138, 142, 143, 145, 146, 147, 156, 159, 168, 177, 179, 183, 185, 189, 190, 190, 191, 191, 195, 199, 201, 205, 206, 208, 208, 210], "H": [63, 63, 63, 68, 68, 68, 93, 93, 93, 104, 104, 104, 104, 104, 104, 109, 109, 109, 126, 126, 126, 133, 133, 133, 148, 148, 148, 148, 153, 153, 153, 165, 165, 168, 168, 168, 171, 171, 171, 184, 184, 195, 195, 195, 200, 200, 200, 214, 216, 216, 216]}, "dispersion_cm-1": {"(ζ, 0, 0)": {"ζ = 0": [0, 0, 0, 59, 59, 59, 106, 106, 107, 107, 107, 107, 107, 107, 107, 123, 123, 123, 124, 124, 124, 128, 128, 128, 132, 134, 134, 134, 155, 155, 155, 164, 164, 166, 166, 166, 188, 188, 188, 189, 189, 189, 191, 191, 197, 197, 197, 199, 214, 214, 214], "ζ = 1/2*": [49, 49, 61, 61, 62, 84, 90, 91, 103, 103, 104, 104, 104, 107, 110, 110, 113, 119, 124, 124, 127, 127, 127, 132, 137, 137, 140, 140, 148, 152, 152, 161, 161, 161, 174, 179, 185, 185, 185, 188, 191, 191, 191, 193, 200, 203, 205, 205, 209, 210, 210], "ζ = 1": [63, 63, 63, 68, 68, 68, 93, 93, 93, 104, 104, 104, 104, 104, 104, 109, 109, 109, 126, 126, 126, 133, 133, 133, 148, 148, 148, 148, 153, 153, 153, 165, 165, 168, 168, 168, 171, 171, 171, 184, 184, 195, 195, 195, 200, 200, 200, 214, 216, 216, 216]}, "(ζ, ζ, 0)": {"ζ = 0": [0, 0, 0, 59, 59, 59, 106, 106, 107, 107, 107, 107, 107, 107, 107, 123, 123, 123, 124, 124, 124, 128, 128, 128, 132, 134, 134, 134, 155, 155, 155, 164, 164, 166, 166, 166, 188, 188, 188, 189, 189, 189, 191, 191, 197, 197, 197, 199, 214, 214, 214], "ζ = 1/4*": [35, 36, 55, 60, 60, 68, 91, 97, 101, 102, 105, 109, 109, 110, 114, 116, 118, 119, 123, 124, 127, 129, 129, 131, 136, 136, 140, 141, 142, 144, 152, 154, 162, 170, 180, 181, 182, 186, 187, 187, 188, 192, 194, 195, 196, 199, 201, 202, 209, 211, 212], "ζ = 1/2": [51, 60, 62, 63, 71, 73, 84, 86, 101, 102, 102, 104, 105, 108, 111, 113, 119, 120, 121, 126, 129, 129, 130, 132, 135, 138, 142, 143, 145, 146, 147, 156, 159, 168, 177, 179, 183, 185, 189, 190, 190, 191, 191, 195, 199, 201, 205, 206, 208, 208, 210]}, "(ζ, ζ, ζ)": {"ζ = 0": [0, 0, 0, 59, 59, 59, 106, 106, 107, 107, 107, 107, 107, 107, 107, 123, 123, 123, 124, 124, 124, 128, 128, 128, 132, 134, 134, 134, 155, 155, 155, 164, 164, 166, 166, 166, 188, 188, 188, 189, 189, 189, 191, 191, 197, 197, 197, 199, 214, 214, 214], "ζ = 1/2*": [64, 64, 64, 73, 73, 73, 78, 78, 78, 85, 85, 111, 111, 111, 116, 116, 116, 124, 128, 128, 128, 130, 130, 130, 141, 141, 143, 151, 160, 160, 160, 161, 161, 161, 166, 166, 166, 179, 179, 188, 188, 188, 195, 195, 195, 206, 206, 206, 212, 212, 212], "ζ = 1": [63, 63, 63, 68, 68, 68, 93, 93, 93, 104, 104, 104, 104, 104, 104, 109, 109, 109, 126, 126, 126, 133, 133, 133, 148, 148, 148, 148, 153, 153, 153, 165, 165, 168, 168, 168, 171, 171, 171, 184, 184, 195, 195, 195, 200, 200, 200, 214, 216, 216, 216]}}, "density_of_states": {"bin_width_cm-1": 20, "percent_of_modes": [0, 1, 4, 7, 7, 16, 16, 12, 8, 18, 11]}, "mean_frequency_cm-1": 141, "mean_frequency_by_element_cm-1": {"Y": 146, "Pt": 94, "Ga": 143}, "debye_temperature_of_the_mean_frequency_K": 270, "widest_gap_cm-1": 0, "zero_point_energy_meV_per_atom": 26.2, "vibrational_free_energy_meV_per_atom": {"50 K": 26, "100 K": 21, "200 K": 0, "298 K": -33, "600 K": -178, "1000 K": -429}, "vibrational_entropy_J_per_K_mol_atoms": {"50 K": 3.9, "100 K": 13.1, "200 K": 27.4, "298 K": 36.7, "600 K": 53.8, "1000 K": 66.5}, "isochoric_heat_capacity_J_per_K_mol_atoms": {"50 K": 8.5, "100 K": 17.7, "200 K": 22.7, "298 K": 23.9, "600 K": 24.7, "1000 K": 24.8}, "isochoric_specific_heat_at_298_K_J_per_g_K": 0.293, "mean_on_site_force_constant_N_per_m": {"Y": 125, "Pt": 128, "Ga": 91}, "rms_displacement_along_one_axis_at_298_K_Å": {"Y": 0.083, "Pt": 0.085, "Ga": 0.089}, "rms_displacement_along_one_axis_at_0_K_Å": {"Y": 0.039, "Pt": 0.034, "Ga": 0.044}}, "ground_state": {"method": "r²SCAN", "program": "dft", "energy_above_hull_meV_per_atom": 0, "magnetic_order": "none"}, "notes_on_the_results": {"notes": ["The zone's boundary is listed only where a wave doubles the cell. The softest mode there has 40% of its kinetic energy on Ga, 32% on Pt and 28% on Y, and moves the atoms mostly across the wavevector.", "The spectrum has no gap wider than 6 cm⁻¹."]}, "run_times": {"this_property": ["r²SCAN single point (17 atoms, 256 k-points): 24 s on 4 vCPUs (Intel Xeon).", "r²SCAN single point, 18 runs: from 24 s (17 atoms, 256 k-points) to 2.5 min (34 atoms, 128 k-points) on 16 vCPUs, summing to 24 min.", "phonopy, phonon spectrum and thermal properties from given force constants (17 atoms): 2 s on 4 vCPUs (Intel Xeon).", "phonopy, phonon density of states from given force constants (17 atoms): 2 s on 4 vCPUs (Intel Xeon).", "phonopy, phonon dispersion from given force constants (17 atoms): 2 s on 4 vCPUs (Intel Xeon).", "Together these used 6.4 vCPU-hours."]}}